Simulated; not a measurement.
{"material": "V₃Sb on InP(110)", "family": "metallic compounds on III–V and II–VI semiconductors", "design": {"semiconductor": "InP", "face": "(110)", "contact": "V3Sb"}, "name": "V₃Sb on InP(110)", "semiconductor": "InP", "semiconductor_face": "(110)", "contact": "V3Sb", "contact_structure": "relaxed from COD 1538993", "contact_space_group": "Pm-3n", "spin": "none, so any magnetic order is left out", "terminating_element": null, "segregated_element": null, "method": "Periodic cells of alternating semiconductor and contact, each with two interfaces and its own orientation of the contact, which takes the strain. The learned potential PET-MAD chose each cell's endings and arrangement. Our DFT code then relaxed all but the semiconductor's middle in r²SCAN (PAW, 480 eV). A barrier joins r²SCAN's Fermi level to the bulk's HSE06 band edges through the electrostatic potential in that middle, with spin–orbit coupling in the valence edge. It and the interface energy are means of the cell's two interfaces. The interface energy is against the bulk semiconductor and the strained contact, whose strain energy is the learned potential's, at the chemical potentials given, which are in the middle of any range that is left free, and against the pure element for any added atoms. That with no reservoir has each cell at the potentials that favour it least, of those that the two crystals allow. A relaxation has settled once its forces are under 0.12 eV/Å and the next step promises under 0.03 eV, or once they are under 0.35 eV/Å and two steps have gained under 0.03 eV.", "check_against_measurements": {"summary": "This method failed its comparison with measurements on such contacts. Against 47 published barriers of cleanly laid contacts on III–V crystals, nearly all pure metals and two on an antimony-covered face, it was 0.30 eV off (root mean square), and 0.19 eV too low on average. The difference between two contacts on one crystal was 0.22 eV off, which is worse than the 0.17 eV of predicting none, though the difference between two semiconductors under one metal did beat that. These compounds, the ordered alloys and interface energies are unchecked. So these values are this method's, and aren't known to be a real contact's.", "properties": {}}, "notes": ["with one cell, the barrier is that of the arrangement found, and another search could give a different one", "every interface is clean and at 0 K; the search lets the outer 3 to 4 Å of each crystal mix, which for a reactive metal can take up most or all of the contact, as that may be only 11 Å thick", "the search is short and can miss the lowest arrangement, and the barriers have no image lowering or band bending", "the k-mesh is shifted to leave out the zone's centre, so states at a band's very edge aren't sampled; a negative barrier means that the Fermi level lies in the band, and its size is rough", "VASP supplied the band edges' small steps from the k-mesh to the true extrema, and the spin–orbit shift"], "electron_barrier_eV": 0.51, "hole_barrier_eV": 0.83, "hse06_band_gap_eV": 1.34, "interface_energy_J_per_m2": 0.53, "interface_energy_with_no_reservoir_J_per_m2": 0.84, "values_are": "means over the cells", "cells_without_a_result": 0, "barrier_standard_error_eV": 0.14, "barrier_standard_error_is": "from the 0.14 eV by which such a contact's cells usually scatter", "chemical_potentials_against_the_elements_eV": {"In": -0.38, "P": -0.38, "V": -0.19, "Sb": -0.56}, "cells": [{"contact_face": "(110)", "contact_strains_percent": [-1.7, -1.7], "area_angstrom2": 98.6, "formula": "In45P47Sb18V71", "electron_barrier_eV": 0.51, "hole_barrier_eV": 0.83, "interface_energy_J_per_m2": 0.53, "k_mesh": [4, 2, 1], "largest_force_eV_per_angstrom": 0.067, "relaxation_settled": true, "thickest_mixed_layer_angstrom": 0.0, "contact_atoms": 89, "contact_atoms_over_3.6_angstrom_from_the_semiconductors": 54, "structure_from_the_learned_potential": {"lattice_angstrom": [[8.349, 0.0, 0.0], [0.0, 11.807, 0.0], [-1.744, -0.635, 36.472]], "species": ["Sb", "Sb", "Sb", "Sb", "Sb", "Sb", "V", "V", "V", "V", "V", "V", "V", "V", "V", "V", "V", "V", "V", "V", "V", "V", "V", "V", "P", "P", "P", "P", "P", "P", "In", "In", "In", "In", "In", "P", "In", "In", "In", "P", "P", "In", "P", "In", "In", "In", "In", "P", "P", "P", "P", "In", "In", "In", "In", "P", "P", "P", "P", "In", "In", "In", "In", "P", "P", "P", "P", "In", "In", "In", "In", "P", "P", "P", "P", "In", "In", "In", "In", "P", "P", "P", "P", "In", "In", "In", "In", "P", "P", "P", "P", "In", "P", "In", "In", "P", "P", "In", "P", "In", "P", "P", "In", "P", "In", "In", "In", "In", "In", "P", "In", "P", "P", "P", "P", "P", "V", "V", "V", "V", "V", "V", "V", "V", "V", "V", "V", "V", "V", "V", "V", "V", "V", "Sb", "Sb", "Sb", "Sb", "Sb", "Sb", "V", "V", "V", "V", "V", "V", "V", "V", "V", "V", "V", "V", "V", "V", "V", "V", "V", "V", "Sb", "Sb", "Sb", "Sb", "Sb", "Sb", "V", "V", "V", "V", "V", "V", "V", "V", "V", "V", "V", "V", "V", "V", "V", "V", "V", "V"], "cartesian_positions_angstrom": [[0.581, 1.188, -14.124], [4.807, 1.219, -14.115], [6.128, 5.11, -14.09], [2.006, 5.149, -14.088], [7.602, 9.084, -14.067], [3.326, 9.039, -14.055], [5.434, 10.5, -13.284], [2.736, 11.565, -13.278], [5.504, 7.632, -13.257], [8.284, 3.688, -13.251], [8.196, 6.567, -13.241], [2.65, 2.643, -13.249], [6.882, 1.22, -12.328], [8.274, 11.06, -12.31], [4.055, 5.103, -12.292], [5.471, 3.166, -12.244], [2.663, 7.074, -12.226], [1.271, 9.069, -12.103], [4.114, 0.736, -11.484], [1.273, 1.67, -11.475], [6.861, 8.594, -11.418], [6.808, 5.545, -11.421], [1.327, 4.619, -11.422], [4.067, 9.55, -11.414], [6.075, 11.097, -11.132], [4.878, 7.066, -11.085], [7.66, 3.149, -11.07], [2.125, 11.209, -11.067], [3.311, 3.066, -11.042], [0.443, 6.924, -11.019], [8.314, 10.148, -9.548], [2.502, 8.347, -9.513], [5.411, 3.782, -9.286], [1.386, 3.455, -8.874], [5.363, 9.357, -8.848], [6.244, 1.732, -7.495], [0.083, 5.787, -7.429], [4.352, 5.738, -7.38], [4.354, 11.785, -7.391], [2.116, 1.482, -7.352], [6.326, 7.403, -7.339], [8.286, 0.091, -7.31], [2.207, 7.239, -7.278], [2.087, 2.952, -5.218], [2.087, 8.855, -5.218], [6.262, 2.952, -5.218], [6.262, 8.855, -5.218], [0.0, 10.331, -5.218], [0.0, 4.428, -5.218], [4.174, 10.331, -5.218], [4.174, 4.428, -5.218], [4.174, 5.904, -3.131], [4.174, 0.0, -3.131], [0.0, 5.904, -3.131], [0.0, 0.0, -3.131], [2.087, 1.476, -3.131], [2.087, 7.38, -3.131], [6.262, 1.476, -3.131], [6.262, 7.38, -3.131], [6.262, 8.855, -1.044], [6.262, 2.952, -1.044], [2.087, 8.855, -1.044], [2.087, 2.952, -1.044], [4.174, 4.428, -1.044], [4.174, 10.331, -1.044], [0.0, 4.428, -1.044], [0.0, 10.331, -1.044], [0.0, 0.0, 1.044], [0.0, 5.904, 1.044], [4.174, 0.0, 1.044], [4.174, 5.904, 1.044], [6.262, 7.38, 1.044], [6.262, 1.476, 1.044], [2.087, 7.38, 1.044], [2.087, 1.476, 1.044], [2.087, 2.952, 3.131], [2.087, 8.855, 3.131], [6.262, 2.952, 3.131], [6.262, 8.855, 3.131], [0.0, 10.331, 3.131], [0.0, 4.428, 3.131], [4.174, 10.331, 3.131], [4.174, 4.428, 3.131], [4.174, 5.904, 5.218], [4.174, 0.0, 5.218], [0.0, 5.904, 5.218], [0.0, 0.0, 5.218], [2.087, 1.476, 5.218], [2.087, 7.38, 5.218], [6.262, 1.476, 5.218], [6.262, 7.38, 5.218], [2.144, 8.974, 7.201], [0.022, 4.425, 7.246], [6.225, 3.014, 7.259], [6.209, 8.939, 7.31], [4.042, 4.31, 7.358], [0.027, 10.397, 7.376], [1.991, 2.751, 7.411], [4.194, 10.53, 7.481], [0.686, 0.54, 9.021], [6.057, 7.136, 9.134], [2.228, 7.326, 9.154], [0.016, 6.051, 9.267], [6.651, 1.633, 9.417], [4.036, 0.444, 9.679], [4.103, 5.335, 9.772], [8.027, 3.581, 10.724], [2.376, 9.083, 10.945], [5.682, 8.246, 11.356], [0.762, 11.36, 11.522], [5.644, 2.471, 11.72], [7.851, 9.559, 12.03], [4.449, 10.629, 12.244], [1.744, 2.625, 12.306], [2.88, 6.406, 12.387], [7.295, 6.334, 12.472], [3.636, 4.185, 12.619], [3.497, 1.004, 12.612], [6.719, 11.624, 12.671], [0.925, 4.947, 12.757], [0.878, 7.752, 12.818], [3.67, 8.452, 13.455], [2.303, 10.442, 13.457], [5.072, 6.407, 13.55], [0.963, 0.655, 13.58], [7.941, 2.573, 13.598], [6.531, 4.446, 13.626], [5.082, 2.001, 14.34], [7.876, 9.921, 14.374], [5.128, 10.944, 14.44], [2.354, 3.059, 14.513], [2.285, 5.939, 14.593], [7.957, 6.932, 14.618], [5.791, 8.428, 15.245], [7.204, 0.574, 15.298], [1.66, 8.484, 15.33], [4.433, 4.477, 15.334], [3.024, 0.557, 15.332], [0.224, 4.464, 15.424], [0.949, 2.025, 16.248], [3.741, 9.918, 16.236], [6.474, 5.966, 16.286], [0.916, 10.901, 16.2], [3.726, 6.954, 16.252], [6.479, 2.989, 16.233], [7.881, 8.427, 17.091], [2.35, 4.502, 17.127], [5.118, 0.556, 17.081], [6.493, 10.398, 17.065], [0.944, 6.484, 17.123], [3.721, 2.521, 17.1], [7.88, 1.043, 17.941], [2.326, 8.924, 17.945], [5.1, 4.983, 17.963], [2.338, 0.072, 17.944], [5.137, 7.956, 17.924], [7.886, 4.0, 17.993], [4.415, 10.396, 18.847], [7.2, 6.466, 18.869], [1.632, 2.523, 18.854], [0.242, 10.398, 18.832], [3.036, 6.481, 18.869], [5.805, 2.524, 18.853], [6.511, 0.067, 19.737], [0.945, 7.952, 19.768], [3.723, 4.01, 19.758], [6.497, 8.922, 19.758], [0.938, 4.985, 19.766], [3.718, 1.046, 19.742], [5.114, 6.469, 20.632], [7.898, 2.535, 20.612], [2.324, 10.388, 20.614], [3.721, 8.438, 20.64], [6.499, 4.495, 20.624], [0.943, 0.553, 20.606], [5.114, 10.874, 21.452], [7.884, 6.943, 21.471], [2.317, 3.021, 21.458], [7.909, 9.917, 21.45], [2.334, 5.984, 21.474], [5.127, 2.049, 21.455]]}, "structure_relaxed_in_r2scan": {"lattice_angstrom": [[8.349, 0.0, 0.0], [0.0, 11.807, 0.0], [-1.735, -0.63, 36.473]], "species": ["Sb", "Sb", "Sb", "Sb", "Sb", "Sb", "V", "V", "V", "V", "V", "V", "V", "V", "V", "V", "V", "V", "V", "V", "V", "V", "V", "V", "P", "P", "P", "P", "P", "P", "In", "In", "In", "In", "In", "P", "In", "In", "In", "P", "P", "In", "P", "In", "In", "In", "In", "P", "P", "P", "P", "In", "In", "In", "In", "P", "P", "P", "P", "In", "In", "In", "In", "P", "P", "P", "P", "In", "In", "In", "In", "P", "P", "P", "P", "In", "In", "In", "In", "P", "P", "P", "P", "In", "In", "In", "In", "P", "P", "P", "P", "In", "P", "In", "In", "P", "P", "In", "P", "In", "P", "P", "In", "P", "In", "In", "In", "In", "In", "P", "In", "P", "P", "P", "P", "P", "V", "V", "V", "V", "V", "V", "V", "V", "V", "V", "V", "V", "V", "V", "V", "V", "V", "Sb", "Sb", "Sb", "Sb", "Sb", "Sb", "V", "V", "V", "V", "V", "V", "V", "V", "V", "V", "V", "V", "V", "V", "V", "V", "V", "V", "Sb", "Sb", "Sb", "Sb", "Sb", "Sb", "V", "V", "V", "V", "V", "V", "V", "V", "V", "V", "V", "V", "V", "V", "V", "V", "V", "V"], "cartesian_positions_angstrom": [[0.586, 1.195, -14.122], [4.802, 1.215, -14.115], [6.113, 5.112, -14.104], [1.994, 5.147, -14.091], [7.61, 9.084, -14.065], [3.311, 9.033, -14.053], [5.425, 10.477, -13.276], [2.75, 11.564, -13.274], [5.503, 7.644, -13.248], [8.272, 3.701, -13.251], [8.173, 6.557, -13.233], [2.642, 2.64, -13.238], [6.88, 1.22, -12.337], [8.266, 11.073, -12.324], [4.048, 5.114, -12.308], [5.458, 3.169, -12.28], [2.654, 7.073, -12.238], [1.275, 9.076, -12.103], [4.11, 0.733, -11.45], [1.273, 1.708, -11.454], [6.836, 8.576, -11.388], [6.797, 5.563, -11.407], [1.326, 4.605, -11.39], [4.062, 9.551, -11.389], [6.073, 11.097, -11.133], [4.856, 7.065, -11.077], [7.645, 3.168, -11.054], [2.115, 11.231, -11.066], [3.329, 3.105, -11.026], [0.438, 6.915, -11.019], [8.293, 10.145, -9.56], [2.482, 8.335, -9.538], [5.44, 3.733, -9.234], [1.384, 3.446, -8.829], [5.354, 9.379, -8.824], [6.27, 1.719, -7.489], [0.077, 5.806, -7.439], [4.358, 5.75, -7.381], [4.368, 11.785, -7.373], [2.124, 1.464, -7.352], [6.321, 7.414, -7.35], [8.3, 0.066, -7.316], [2.214, 7.242, -7.298], [2.087, 2.952, -5.218], [2.087, 8.855, -5.218], [6.262, 2.952, -5.218], [6.262, 8.855, -5.218], [0.0, 10.331, -5.218], [0.0, 4.428, -5.218], [4.174, 10.331, -5.218], [4.174, 4.428, -5.218], [4.174, 5.904, -3.131], [4.174, 0.0, -3.131], [0.0, 5.904, -3.131], [0.0, 0.0, -3.131], [2.087, 1.476, -3.131], [2.087, 7.38, -3.131], [6.262, 1.476, -3.131], [6.262, 7.38, -3.131], [6.262, 8.855, -1.044], [6.262, 2.952, -1.044], [2.087, 8.855, -1.044], [2.087, 2.952, -1.044], [4.174, 4.428, -1.044], [4.174, 10.331, -1.044], [0.0, 4.428, -1.044], [0.0, 10.331, -1.044], [0.0, 0.0, 1.044], [0.0, 5.904, 1.044], [4.174, 0.0, 1.044], [4.174, 5.904, 1.044], [6.262, 7.38, 1.044], [6.262, 1.476, 1.044], [2.087, 7.38, 1.044], [2.087, 1.476, 1.044], [2.087, 2.952, 3.131], [2.087, 8.855, 3.131], [6.262, 2.952, 3.131], [6.262, 8.855, 3.131], [0.0, 10.331, 3.131], [0.0, 4.428, 3.131], [4.174, 10.331, 3.131], [4.174, 4.428, 3.131], [4.174, 5.904, 5.218], [4.174, 0.0, 5.218], [0.0, 5.904, 5.218], [0.0, 0.0, 5.218], [2.087, 1.476, 5.218], [2.087, 7.38, 5.218], [6.262, 1.476, 5.218], [6.262, 7.38, 5.218], [2.139, 8.974, 7.201], [0.011, 4.43, 7.259], [6.221, 3.011, 7.275], [6.207, 8.934, 7.317], [4.032, 4.307, 7.359], [0.027, 10.402, 7.387], [1.975, 2.746, 7.418], [4.184, 10.52, 7.482], [0.703, 0.562, 9.024], [6.029, 7.112, 9.134], [2.24, 7.328, 9.159], [0.012, 6.072, 9.281], [6.646, 1.608, 9.443], [4.06, 0.413, 9.681], [4.112, 5.301, 9.782], [8.023, 3.57, 10.696], [2.39, 9.09, 10.944], [5.661, 8.243, 11.344], [0.822, 11.335, 11.52], [5.61, 2.489, 11.714], [7.854, 9.568, 11.989], [4.472, 10.612, 12.23], [1.762, 2.64, 12.3], [2.854, 6.388, 12.384], [7.297, 6.351, 12.467], [3.669, 4.215, 12.601], [3.465, 0.99, 12.588], [6.745, 11.641, 12.653], [0.894, 4.916, 12.73], [0.875, 7.755, 12.791], [3.674, 8.431, 13.447], [2.319, 10.461, 13.466], [5.061, 6.41, 13.534], [0.968, 0.664, 13.584], [7.928, 2.567, 13.615], [6.505, 4.452, 13.595], [5.089, 2.007, 14.324], [7.893, 9.943, 14.354], [5.149, 10.957, 14.427], [2.346, 3.059, 14.521], [2.269, 5.944, 14.6], [8.005, 6.933, 14.599], [5.814, 8.436, 15.216], [7.209, 0.575, 15.311], [1.674, 8.505, 15.323], [4.426, 4.48, 15.333], [3.04, 0.562, 15.328], [0.206, 4.46, 15.416], [0.945, 2.02, 16.23], [3.755, 9.912, 16.235], [6.462, 5.974, 16.269], [0.926, 10.915, 16.205], [3.735, 6.967, 16.239], [6.473, 2.993, 16.226], [7.89, 8.441, 17.086], [2.342, 4.51, 17.107], [5.114, 0.557, 17.082], [6.499, 10.389, 17.064], [0.95, 6.489, 17.102], [3.719, 2.523, 17.092], [7.879, 1.051, 17.951], [2.333, 8.936, 17.937], [5.111, 4.989, 17.96], [2.348, 0.072, 17.938], [5.143, 7.964, 17.906], [7.877, 3.999, 17.986], [4.418, 10.396, 18.857], [7.201, 6.47, 18.859], [1.627, 2.527, 18.845], [0.249, 10.406, 18.832], [3.044, 6.489, 18.864], [5.802, 2.526, 18.856], [6.512, 0.064, 19.744], [0.943, 7.95, 19.773], [3.709, 4.008, 19.755], [6.51, 8.929, 19.755], [0.939, 4.996, 19.761], [3.717, 1.053, 19.744], [5.119, 6.48, 20.646], [7.898, 2.54, 20.624], [2.327, 10.389, 20.631], [3.723, 8.441, 20.657], [6.502, 4.503, 20.629], [0.949, 0.559, 20.619], [5.123, 10.888, 21.472], [7.89, 6.944, 21.462], [2.315, 3.022, 21.458], [7.911, 9.926, 21.454], [2.327, 5.988, 21.475], [5.131, 2.045, 21.461]]}}], "notes_on_the_results": {"notes": ["the search could add or remove atoms at the chemical potentials given, as if from a reservoir, and the interface energy includes what that gained; had the two crystals been their only source, with pure elements left over, the same cells would give 0.84 J/m², or less if those elements reacted in turn"]}, "run_times": ["structure search with the learned potential PET-MAD, 2 runs (139 to 181 atoms): 1,034 to 1,234 s each on 16 vCPUs (AMD EPYC).", "r²SCAN relaxation in our DFT code (181 atoms): 238 s on 16 vCPUs (AMD EPYC).", "r²SCAN single point in our DFT code (181 atoms): 368 s on 60 vCPUs (Intel Xeon)."]}